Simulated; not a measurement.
{"formula": "BaNb2O6", "space_group": "C222_1", "property": "core-level binding energy in X-ray photoemission", "of": {"line": "O 1s"}, "method": {"name": "HSE06 without the valence electrons' spin–orbit coupling, with a core electron taken out of one atom in a supercell of 108 atoms, and the valence electrons relaxed (ΔSCF)", "program": "dft", "known_error": "In our tests without moments, this calculation in HSE06 missed 25 measured lines of B to Ti by 0.45 eV on average, mostly on the low side."}, "notes": ["The hole leaves the supercell charged. The DFT code adds 0.37 eV for its periodic images, with the electrons' permittivity of 4.7 to 5.1 that it gives in r²SCAN.", "Counted from the valence band's top, an energy tells as much of that top as of the atom's charge, and a spectrum that is counted from the Fermi level would lie higher.", "The sites of O are numbered as the structure lists them, and a value without a site is the mean over its atoms.", "The energies are the calculation's own, with no measured line to set their scale. In the supercell, the DFT code's search for a lower state of the electrons was off. Satellites, vibrations and surfaces are left out.", "The remaining notes are on the crystal's structure and ground state.", "A real form can lie above another if it is made at high pressure or temperature. DFT can also misrank two forms, as r²SCAN puts rutile above anatase, and hcp Co above bcc.", "In a wide-gap oxide of Ti, V, Nb, Ta, Mo or W, the gap in r²SCAN is typically 0 to 15% below the measured edge of absorption, by our tests."], "values": {"binding_energy_from_the_valence_band_top_eV": 526.24, "binding_energy_from_the_valence_band_top_by_site_eV": {"O1": 526.21, "O2": 526.25, "O3": 526.2, "O4": 526.07, "O5": 526.21, "O6": 526.5, "O7": 526.24}, "counted_from": "the valence band's top"}, "structure": {"cell": {"a": 7.821, "b": 12.28, "c": 10.34}, "sites": [["Ba", "4b", 0, 0.0735, 0.25], ["Ba", "4b", 0, 0.6304, 0.25], ["Nb", "8c", 0.2284, 0.3617, 0.0722], ["Nb", "8c", 0.2318, 0.1431, 0.9228], ["O", "4a", 0.1979, 0, 0], ["O", "4a", 0.8089, 0, 0], ["O", "8c", -0.0003, 0.3799, 0.4649], ["O", "8c", -0.0021, 0.1589, 0.6146], ["O", "8c", 0.2197, 0.201, 0.3914], ["O", "8c", 0.2147, 0.4189, 0.25], ["O", "8c", 0.2191, 0.2035, 0.1078]], "relaxed_in": "r²SCAN", "starting_structure": "a measured one from the Crystallography Open Database"}, "ground_state": {"method": "r²SCAN", "program": "dft", "energy_above_hull_meV_per_atom": 7, "magnetic_order": "none"}, "notes_on_the_results": {"notes": ["The same calculation in plain r²SCAN gives a mean of 527.61 eV. Part of that difference is the core's own, and alike in all of the element's crystals.", "The remaining notes are on the crystal's structure and ground state.", "The crystal lies 7 meV per atom above another structure of this formula, a measured one (COD 1534920) in space group P2_1/c."]}, "run_times": {"this_property": ["HSE06 single point (36 atoms, 12 k-points): 53 s on 16 vCPUs (AMD EPYC).", "r²SCAN DFPT permittivity and Born charges with their ground state (36 atoms, 24 k-points, further k-points of its own for the field's response): 58 s on 16 vCPUs (AMD EPYC).", "pydefect, image-charge correction: 2 s on 4 vCPUs (Intel Xeon).", "HSE06 ΔSCF core-level binding energy from a ground state and a spin-polarised core-hole run, 7 runs (108 atoms, 4 k-points): 30 to 77 min each on 32 vCPUs (Intel Xeon), summing to 5.4 h.", "r²SCAN single point (36 atoms, 12 k-points): 16 s on 4 vCPUs (AMD EPYC).", "r²SCAN ΔSCF core-level binding energy from a ground state and a spin-polarised core-hole run, 7 runs (108 atoms, 4 k-points): 1.8 to 2.9 min each on 16 vCPUs (AMD EPYC), summing to 17 min.", "Together these used 177 vCPU-hours."]}}